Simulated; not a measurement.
{"formula": "CsRa2I5", "space_group": "Immm", "property": "band gap", "method": {"name": "HSE06, without phonons or spin–orbit coupling, but for the values that name the coupling", "program": "dft"}, "notes": ["The change that spin–orbit coupling makes to the gap is from HSE06 made self-consistent with it.", "Coordinates of k are in the reciprocal axes of the conventional cell.", "The remaining notes are on the crystal's structure and ground state.", "Nearly all the compounds of Ra from which the hull is built are copies of like elements' compounds, so a missing competing phase is likelier than usual."], "values": {"band_gap_eV": 4.07, "gap_type": "direct", "valence_top_at": "Γ", "conduction_bottom_at": "Γ", "least_direct_gap_eV": 4.07, "band_gap_with_spin_orbit_eV": 3.82, "least_direct_gap_with_spin_orbit_eV": 3.82}, "structure": {"cell": {"a": 5.153, "b": 8.77, "c": 18.017}, "sites": [["Cs", "2a", 0, 0, 0], ["Ra", "4j", 0.5, 0, 0.3112], ["I", "2d", 0.5, 0, 0.5], ["I", "8l", 0, 0.2688, 0.3535]], "relaxed_in": "r²SCAN+rVV10", "starting_structure": "a guess, made by putting other elements into another crystal's structure, with its cell estimated from like compounds, by learned potentials and a fit to DFT's volumes"}, "ground_state": {"method": "r²SCAN+rVV10", "program": "dft", "energy_above_hull_meV_per_atom": 65, "band_gap_eV": 3.55, "band_gap_with_spin_orbit_eV": 3.34, "magnetic_order": "none"}, "notes_on_the_results": {"notes": ["The valence bands are as high at a point near k = (0, 0.32, 0), to within 0.01 eV."], "on_the_method": {"known_error": "In our tests on ten ionic halides to which it gave 4 to 6 eV, HSE06 was 1.1 to 2.6 eV narrower than the measured band gap."}}, "run_times": {"this_property": ["HSE06 single point with band energies, 2 runs (8 atoms, 15 k-points): 15 s (bands at 2 k-points) and 24 s (bands at 6 k-points) on 16 vCPUs (Intel Xeon).", "HSE06+SOC single point with band energies (8 atoms, 15 k-points, bands at 2 k-points): 6.2 min on 32 vCPUs (Intel Xeon).", "Together these used 3.5 vCPU-hours."]}}